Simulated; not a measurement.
{"material": "amorphous Si₁O₁.₂₂N₀.₅₂ on Ga₂AsSb", "family": "amorphous insulators on silicon, germanium and other cubic channels", "design": {"channel": "Ga2AsSb", "host": "Si", "guest": null, "share": 0.3, "nitrogen": 0.3}, "what": "one periodic stack of amorphous Si₁O₁.₂₂N₀.₅₂ and Ga₂AsSb(001), with two interfaces", "formula": "Ga48As20N36O82Sb20Si62", "method": "A stack is periodic, with two abrupt interfaces on Ga₂AsSb(001), and has no native oxide, interlayer, hydrogen or fixed charge. Both of the channel's faces end in Ga. The insulator has just enough extra anions to take the electrons of the faces' cut bonds. The channel is an unstrained, ordered cell of eight atoms, and not a random alloy. The insulator was melted and quenched between the faces by the learned potential PET-MAD, with every mass set to 25 u, under restraints that keep the channel whole, its back bonds free of anions, the anions apart and the film unpolarised. Then r²SCAN relaxed it for up to about eight steps at one k-point, with the channel's inner planes held, and lined up the two sides by the potentials at their atoms. The insulator's edges are medians over 6 cells of the glass alone, which PET-MAD quenched and r²SCAN relaxed. They are from PBE0 with 1/ε∞ of exact exchange, in one snapshot of PET-MAD's zero-point and 300 K vibrations. The channel's edges are HSE06's at r²SCAN's lattice, with the valence edge raised as spin–orbit coupling raises r²SCAN's. The code is our DFT code, but for the channel's lattice and spin–orbit shift and the glass's ε∞, which are VASP's.", "check_against_measurements": {"summary": "This method failed its check, against internal photoemission from one group on 12 channels and photoemission from seven groups on silicon. Between channels, a change in the insulator's conduction edge over the channel's valence edge was 0.68 eV off (root mean square), where 0.5 was allowed and predicting no change gives 0.70. A change of insulator was 0.69 eV off for electrons, against 0.64, and 0.87 for holes, against 0.92. Without silica, both were about twice as far off as predicting no change. Against internal photoemission, the conduction edges of insulators other than silica lay 0.5 eV too low on silicon, on average, and 0.5 eV too high on germanium. Barriers for holes were 0.7 eV too high on average, and Al₂O₃'s and HfO₂'s on silicon 0.9 to 2.3 eV too high. Nine of the alloy channels weren't compared, SiGe among them. The channel's gap, which the barrier for electrons subtracts, is unchecked, as are the density, the permittivity and the bonds.", "properties": {}}, "caveats": ["The potential feels no long-range field, and it sets where the ions near the interface end up, and so the interface's dipole. Melting eight pairs again in r²SCAN moved their mean barriers by up to 0.7 eV, and the standard errors leave that out.", "A stack has a gap if r²SCAN gives it over 0.3 eV at its one k-point. The others are averaged in, and the mean is unsound if they are the majority.", "By our own rule, a cell is partly crystallised if its cations' strongest Bragg peak is over half a perfect crystal's. Glassy ones have 0.15 to 0.4 of it, and some lie between.", "The hybrid's gaps of these glasses can miss those of real films by about 2 eV either way. Silica's is 9.9 eV against a measured 8.9 (Afanas'ev and Stesmans, 2000)."], "this_stack": {"electron_barrier_ev": 3.512, "hole_barrier_ev": 2.657, "r2scan_gap_at_one_k_point_ev": 0.528}, "mean_of_all_stacks": {"electron_barrier_ev": 3.509, "hole_barrier_ev": 2.662, "percent_with_a_gap": 60.0}, "partly_crystallised": false, "strongest_bragg_peak_of_the_cations": 0.168, "mean_atom_of_the_channel_faces": {"bonds_to_insulator_anions": 1.688, "bonds_to_insulator_cations": 0.125, "bonds_along_the_face": 0.125, "share_with_under_four_bonds": 0.312}, "largest_force_left_ev_angstrom": 0.102, "quench_ps": 13.8, "structure_from_learned_potential": {"lattice_angstrom": [[11.814, 0.0, 0.0], [0.0, 11.814, 0.0], [0.0, 0.0, 34.681]], "sites_fractional": [["Ga", 0.0331, 0.0252, 0.4319], ["Ga", 0.2217, 0.2374, 0.4332], ["Ga", 0.9916, 0.4757, 0.434], ["Ga", 0.24, 0.7736, 0.4346], ["Ga", 0.5336, 0.9901, 0.4288], ["Ga", 0.7703, 0.3095, 0.4203], ["Ga", 0.5423, 0.551, 0.4128], ["Ga", 0.7573, 0.7674, 0.4124], ["As", 0.1203, 0.3701, 0.3872], ["Sb", 0.3796, 0.1225, 0.3911], ["As", 0.1317, 0.8895, 0.3857], ["Sb", 0.3588, 0.6386, 0.3874], ["As", 0.6274, 0.3918, 0.3783], ["Sb", 0.8746, 0.1311, 0.3888], ["As", 0.6311, 0.8877, 0.3751], ["Sb", 0.8993, 0.6262, 0.3843], ["Ga", 0.0081, 0.2487, 0.3426], ["Ga", 0.2528, 0.0081, 0.3424], ["Ga", 0.0187, 0.7581, 0.3412], ["Ga", 0.2353, 0.4965, 0.3433], ["Ga", 0.5032, 0.2455, 0.3427], ["Ga", 0.7501, 0.0131, 0.339], ["Ga", 0.5082, 0.7537, 0.3403], ["Ga", 0.7544, 0.5143, 0.3393], ["As", 0.125, 0.125, 0.2981], ["Sb", 0.375, 0.375, 0.2981], ["As", 0.125, 0.625, 0.2981], ["Sb", 0.375, 0.875, 0.2981], ["As", 0.625, 0.125, 0.2981], ["Sb", 0.875, 0.375, 0.2981], ["As", 0.625, 0.625, 0.2981], ["Sb", 0.875, 0.875, 0.2981], ["Ga", 0.0087, 0.0, 0.2555], ["Ga", 0.2413, 0.25, 0.2555], ["Ga", 0.0087, 0.5, 0.2555], ["Ga", 0.2413, 0.75, 0.2555], ["Ga", 0.5087, 0.0, 0.2555], ["Ga", 0.7413, 0.25, 0.2555], ["Ga", 0.5087, 0.5, 0.2555], ["Ga", 0.7413, 0.75, 0.2555], ["As", 0.125, 0.375, 0.2129], ["Sb", 0.375, 0.125, 0.2129], ["As", 0.125, 0.875, 0.2129], ["Sb", 0.375, 0.625, 0.2129], ["As", 0.625, 0.375, 0.2129], ["Sb", 0.875, 0.125, 0.2129], ["As", 0.625, 0.875, 0.2129], ["Sb", 0.875, 0.625, 0.2129], ["Ga", 0.0087, 0.25, 0.1703], ["Ga", 0.2413, 0.0, 0.1703], ["Ga", 0.0087, 0.75, 0.1703], ["Ga", 0.2413, 0.5, 0.1703], ["Ga", 0.5087, 0.25, 0.1703], ["Ga", 0.7413, 0.0, 0.1703], ["Ga", 0.5087, 0.75, 0.1703], ["Ga", 0.7413, 0.5, 0.1703], ["As", 0.125, 0.125, 0.1277], ["Sb", 0.375, 0.375, 0.1277], ["As", 0.125, 0.625, 0.1277], ["Sb", 0.375, 0.875, 0.1277], ["As", 0.625, 0.125, 0.1277], ["Sb", 0.875, 0.375, 0.1277], ["As", 0.625, 0.625, 0.1277], ["Sb", 0.875, 0.875, 0.1277], ["Ga", 0.9951, 0.0107, 0.0835], ["Ga", 0.238, 0.2444, 0.0871], ["Ga", 0.0095, 0.5007, 0.0843], ["Ga", 0.2479, 0.7369, 0.0847], ["Ga", 0.5209, 0.9901, 0.0902], ["Ga", 0.7482, 0.2541, 0.0833], ["Ga", 0.5051, 0.5115, 0.0846], ["Ga", 0.7452, 0.7492, 0.0831], ["As", 0.1482, 0.3844, 0.0484], ["Sb", 0.3791, 0.1022, 0.0485], ["As", 0.0969, 0.836, 0.0486], ["Sb", 0.3915, 0.64, 0.0345], ["As", 0.6207, 0.3863, 0.0429], ["Sb", 0.8887, 0.1517, 0.0358], ["As", 0.6441, 0.8997, 0.0442], ["Sb", 0.8801, 0.6253, 0.0348], ["Ga", 0.0508, 0.2803, 0.9975], ["Ga", 0.1973, 0.9387, 0.0042], ["Ga", 0.0474, 0.697, 0.9888], ["Ga", 0.2961, 0.4566, 0.002], ["Ga", 0.5236, 0.2285, 0.0106], ["Ga", 0.6922, 0.088, 0.0038], ["Ga", 0.4749, 0.8513, 0.0081], ["Ga", 0.7044, 0.5402, 0.0006], ["N", 0.9522, 0.2203, 0.8425], ["O", 0.5604, 0.0251, 0.6126], ["Si", 0.8977, 0.1493, 0.7239], ["O", 0.5783, 0.2126, 0.7694], ["Si", 0.8386, 0.1117, 0.9313], ["Si", 0.2499, 0.0012, 0.8797], ["O", 0.6482, 0.9555, 0.7702], ["N", 0.0958, 0.6672, 0.7528], ["Si", 0.8979, 0.0289, 0.5701], ["O", 0.8297, 0.0734, 0.8865], ["Si", 0.8851, 0.495, 0.7025], ["N", 0.8459, 0.1673, 0.6768], ["O", 0.0487, 0.7377, 0.9381], ["Si", 0.8024, 0.0411, 0.6513], ["N", 0.2942, 0.7205, 0.7997], ["N", 0.2631, 0.3483, 0.6217], ["N", 0.7866, 0.7891, 0.7793], ["Si", 0.4703, 0.2962, 0.7775], ["Si", 0.864, 0.3443, 0.8445], ["Si", 0.1215, 0.4707, 0.9508], ["Si", 0.938, 0.6889, 0.5577], ["Si", 0.2222, 0.6444, 0.7673], ["N", 0.0166, 0.722, 0.6018], ["O", 0.1326, 0.9581, 0.9588], ["O", 0.6324, 0.6493, 0.888], ["Si", 0.6844, 0.7345, 0.8099], ["Si", 0.0287, 0.2719, 0.5532], ["O", 0.8763, 0.4427, 0.8115], ["Si", 0.0369, 0.6845, 0.7102], ["O", 0.9883, 0.5685, 0.5426], ["O", 0.6485, 0.6353, 0.9644], ["O", 0.0807, 0.5348, 0.4713], ["N", 0.5462, 0.7572, 0.7905], ["N", 0.7351, 0.0418, 0.9546], ["Si", 0.6074, 0.3167, 0.6075], ["Si", 0.54, 0.5585, 0.6141], ["Si", 0.9384, 0.3398, 0.9222], ["Si", 0.339, 0.2148, 0.8416], ["Si", 0.3572, 0.251, 0.5075], ["O", 0.0084, 0.9576, 0.5859], ["O", 0.4939, 0.2309, 0.5058], ["Si", 0.7477, 0.2782, 0.6738], ["Si", 0.2433, 0.7835, 0.8417], ["Si", 0.0906, 0.5166, 0.5176], ["O", 0.8903, 0.9428, 0.6645], ["N", 0.1326, 0.0828, 0.8931], ["Si", 0.4348, 0.71, 0.8196], ["O", 0.813, 0.0346, 0.8143], ["O", 0.3628, 0.2313, 0.796], ["Si", 0.425, 0.9355, 0.691], ["Si", 0.1394, 0.6765, 0.9096], ["N", 0.1261, 0.7297, 0.6745], ["Si", 0.6504, 0.9244, 0.6004], ["Si", 0.7886, 0.727, 0.7351], ["N", 0.9967, 0.3998, 0.9621], ["O", 0.7041, 0.3049, 0.5756], ["Si", 0.2526, 0.7241, 0.5299], ["O", 0.9052, 0.0141, 0.7352], ["O", 0.3848, 0.7362, 0.544], ["O", 0.574, 0.8603, 0.568], ["O", 0.7026, 0.156, 0.5219], ["N", 0.4719, 0.254, 0.8671], ["O", 0.0748, 0.3282, 0.6676], ["Si", 0.8273, 0.1381, 0.8453], ["O", 0.5637, 0.6388, 0.6526], ["Si", 0.6127, 0.7151, 0.9282], ["Si", 0.0926, 0.8469, 0.5913], ["O", 0.0844, 0.9309, 0.7015], ["O", 0.204, 0.914, 0.8462], ["O", 0.6091, 0.105, 0.4538], ["Si", 0.5779, 0.8478, 0.7514], ["O", 0.2042, 0.5924, 0.531], ["O", 0.2979, 0.5365, 0.7574], ["Si", 0.0996, 0.0814, 0.9422], ["N", 0.9087, 0.1772, 0.5637], ["O", 0.5099, 0.8632, 0.459], ["Si", 0.7739, 0.4105, 0.4896], ["Si", 0.5924, 0.3178, 0.8484], ["O", 0.0743, 0.3795, 0.5261], ["O", 0.2914, 0.9124, 0.6893], ["O", 0.9636, 0.0863, 0.9486], ["N", 0.3836, 0.1495, 0.9389], ["O", 0.9181, 0.7848, 0.7171], ["Si", 0.0686, 0.3267, 0.7138], ["O", 0.0551, 0.2845, 0.9044], ["N", 0.8166, 0.58, 0.7403], ["O", 0.6238, 0.435, 0.8716], ["O", 0.8428, 0.3366, 0.5212], ["O", 0.0229, 0.2042, 0.7286], ["N", 0.1484, 0.5242, 0.6316], ["O", 0.4643, 0.9047, 0.7347], ["O", 0.1078, 0.9745, 0.5131], ["Si", 0.6012, 0.7656, 0.666], ["Si", 0.6937, 0.2735, 0.7541], ["O", 0.4203, 0.3626, 0.7404], ["Si", 0.2905, 0.486, 0.6395], ["Si", 0.0867, 0.2057, 0.8678], ["O", 0.7114, 0.513, 0.511], ["O", 0.1934, 0.3557, 0.7308], ["Si", 0.6086, 0.5593, 0.8535], ["O", 0.681, 0.0248, 0.6739], ["Si", 0.5207, 0.7407, 0.5501], ["Si", 0.9503, 0.9211, 0.7049], ["O", 0.7364, 0.828, 0.4599], ["O", 0.2419, 0.7698, 0.4855], ["O", 0.9894, 0.7859, 0.5271], ["Si", 0.7811, 0.5079, 0.7846], ["O", 0.1442, 0.7123, 0.8639], ["O", 0.0371, 0.3292, 0.5957], ["Si", 0.4614, 0.1279, 0.892], ["O", 0.7011, 0.8466, 0.8384], ["N", 0.7059, 0.5936, 0.8174], ["Si", 0.6121, 0.7746, 0.4684], ["O", 0.1396, 0.5673, 0.9856], ["N", 0.5706, 0.044, 0.8952], ["O", 0.5205, 0.9559, 0.9625], ["N", 0.3508, 0.0856, 0.8615], ["O", 0.8841, 0.4096, 0.8859], ["Si", 0.1624, 0.0986, 0.5049], ["N", 0.1647, 0.1819, 0.9721], ["O", 0.6634, 0.2892, 0.7098], ["N", 0.8007, 0.6852, 0.5604], ["N", 0.4016, 0.5051, 0.6088], ["O", 0.4774, 0.745, 0.9341], ["Si", 0.6314, 0.9717, 0.9296], ["N", 0.6421, 0.2251, 0.6431], ["N", 0.1257, 0.131, 0.4581], ["O", 0.3084, 0.3112, 0.4693], ["O", 0.9719, 0.4162, 0.728], ["O", 0.6218, 0.6686, 0.4338], ["O", 0.7086, 0.4009, 0.7699], ["Si", 0.692, 0.6273, 0.5393], ["Si", 0.1732, 0.8667, 0.6721], ["Si", 0.2905, 0.2539, 0.9611], ["O", 0.2993, 0.1238, 0.5106], ["O", 0.8808, 0.9775, 0.527], ["N", 0.2448, 0.3937, 0.954], ["O", 0.3325, 0.3366, 0.5443], ["Si", 0.3907, 0.01, 0.953], ["O", 0.1144, 0.5409, 0.9104], ["Si", 0.9848, 0.9086, 0.506], ["O", 0.2673, 0.706, 0.9254], ["Si", 0.1225, 0.3774, 0.627], ["N", 0.3791, 0.7745, 0.8607], ["N", 0.3516, 0.9751, 0.0019], ["Si", 0.7868, 0.2359, 0.5472], ["O", 0.1686, 0.8961, 0.6272], ["N", 0.8493, 0.4216, 0.4485], ["O", 0.2034, 0.254, 0.8468], ["O", 0.4848, 0.8387, 0.6655], ["N", 0.5769, 0.6234, 0.5731], ["O", 0.1886, 0.8083, 0.5602], ["O", 0.4836, 0.5895, 0.836], ["Si", 0.6144, 0.1942, 0.4882], ["O", 0.3835, 0.301, 0.9951], ["N", 0.6606, 0.7735, 0.7139], ["O", 0.4652, 0.0642, 0.6788], ["N", 0.7358, 0.2593, 0.8429], ["O", 0.8132, 0.4042, 0.6753], ["O", 0.679, 0.8278, 0.6337], ["Si", 0.5781, 0.0938, 0.6526], ["O", 0.4804, 0.2879, 0.5941], ["O", 0.6769, 0.3138, 0.471], ["O", 0.9696, 0.9099, 0.46], ["O", 0.8115, 0.203, 0.7559], ["Si", 0.3684, 0.3664, 0.5883], ["Si", 0.7473, 0.9226, 0.801], ["Si", 0.3079, 0.4307, 0.7271], ["N", 0.6007, 0.7123, 0.5108], ["N", 0.7817, 0.0093, 0.6016], ["Si", 0.3685, 0.7875, 0.9093], ["O", 0.8374, 0.251, 0.9344], ["O", 0.3238, 0.4881, 0.6852], ["N", 0.9656, 0.5937, 0.6787], ["N", 0.3277, 0.9278, 0.9176], ["O", 0.6726, 0.8381, 0.9264], ["Si", 0.061, 0.6393, 0.6402], ["O", 0.1167, 0.1761, 0.5406], ["O", 0.5292, 0.375, 0.8103], ["O", 0.6163, 0.4457, 0.6228]]}, "structure_after_r2scan": {"lattice_angstrom": [[11.814, 0.0, 0.0], [0.0, 11.814, 0.0], [0.0, 0.0, 34.681]], "sites_fractional": [["Ga", 0.0273, 0.0126, 0.4301], ["Ga", 0.2142, 0.2283, 0.4315], ["Ga", 0.9844, 0.4677, 0.4327], ["Ga", 0.2458, 0.7696, 0.4336], ["Ga", 0.5261, 0.9772, 0.4259], ["Ga", 0.7651, 0.3008, 0.4177], ["Ga", 0.5417, 0.5412, 0.4125], ["Ga", 0.7562, 0.7677, 0.4134], ["As", 0.1153, 0.3639, 0.3865], ["Sb", 0.3758, 0.1173, 0.3905], ["As", 0.1337, 0.8849, 0.3849], ["Sb", 0.3585, 0.6302, 0.3872], ["As", 0.6259, 0.3876, 0.3759], ["Sb", 0.8714, 0.1248, 0.3884], ["As", 0.6302, 0.8814, 0.3733], ["Sb", 0.8976, 0.6269, 0.3857], ["Ga", 0.0044, 0.244, 0.3421], ["Ga", 0.2502, 0.0066, 0.3415], ["Ga", 0.018, 0.7558, 0.3413], ["Ga", 0.2314, 0.4921, 0.3432], ["Ga", 0.4996, 0.2412, 0.3423], ["Ga", 0.7483, 0.0112, 0.3385], ["Ga", 0.5045, 0.7479, 0.3402], ["Ga", 0.755, 0.5155, 0.3396], ["As", 0.125, 0.125, 0.2981], ["Sb", 0.375, 0.375, 0.2981], ["As", 0.125, 0.625, 0.2981], ["Sb", 0.375, 0.875, 0.2981], ["As", 0.625, 0.125, 0.2981], ["Sb", 0.875, 0.375, 0.2981], ["As", 0.625, 0.625, 0.2981], ["Sb", 0.875, 0.875, 0.2981], ["Ga", 0.0087, 0.0, 0.2555], ["Ga", 0.2413, 0.25, 0.2555], ["Ga", 0.0087, 0.5, 0.2555], ["Ga", 0.2413, 0.75, 0.2555], ["Ga", 0.5087, 0.0, 0.2555], ["Ga", 0.7413, 0.25, 0.2555], ["Ga", 0.5087, 0.5, 0.2555], ["Ga", 0.7413, 0.75, 0.2555], ["As", 0.125, 0.375, 0.2129], ["Sb", 0.375, 0.125, 0.2129], ["As", 0.125, 0.875, 0.2129], ["Sb", 0.375, 0.625, 0.2129], ["As", 0.625, 0.375, 0.2129], ["Sb", 0.875, 0.125, 0.2129], ["As", 0.625, 0.875, 0.2129], ["Sb", 0.875, 0.625, 0.2129], ["Ga", 0.0087, 0.25, 0.1703], ["Ga", 0.2413, 0.0, 0.1703], ["Ga", 0.0087, 0.75, 0.1703], ["Ga", 0.2413, 0.5, 0.1703], ["Ga", 0.5087, 0.25, 0.1703], ["Ga", 0.7413, 0.0, 0.1703], ["Ga", 0.5087, 0.75, 0.1703], ["Ga", 0.7413, 0.5, 0.1703], ["As", 0.125, 0.125, 0.1277], ["Sb", 0.375, 0.375, 0.1277], ["As", 0.125, 0.625, 0.1277], ["Sb", 0.375, 0.875, 0.1277], ["As", 0.625, 0.125, 0.1277], ["Sb", 0.875, 0.375, 0.1277], ["As", 0.625, 0.625, 0.1277], ["Sb", 0.875, 0.875, 0.1277], ["Ga", 0.9976, 0.0072, 0.0832], ["Ga", 0.236, 0.2449, 0.0866], ["Ga", 0.0096, 0.5002, 0.0837], ["Ga", 0.2437, 0.7401, 0.0838], ["Ga", 0.5186, 0.9915, 0.0898], ["Ga", 0.7472, 0.2538, 0.083], ["Ga", 0.5029, 0.5137, 0.0837], ["Ga", 0.7438, 0.75, 0.0828], ["As", 0.1409, 0.378, 0.046], ["Sb", 0.3732, 0.0989, 0.048], ["As", 0.0873, 0.833, 0.0486], ["Sb", 0.3817, 0.6359, 0.0325], ["As", 0.614, 0.3805, 0.0429], ["Sb", 0.8839, 0.1448, 0.0354], ["As", 0.6398, 0.8986, 0.0435], ["Sb", 0.8732, 0.6204, 0.034], ["Ga", 0.0412, 0.27, 0.9952], ["Ga", 0.188, 0.9351, 0.004], ["Ga", 0.0287, 0.6829, 0.9837], ["Ga", 0.2911, 0.4457, 0.9994], ["Ga", 0.5179, 0.2216, 0.0093], ["Ga", 0.6879, 0.0807, 0.0021], ["Ga", 0.4679, 0.8477, 0.0088], ["Ga", 0.6977, 0.5301, 0.9997], ["N", 0.9411, 0.2038, 0.84], ["O", 0.5523, 0.007, 0.6098], ["Si", 0.887, 0.1326, 0.7212], ["O", 0.5669, 0.1967, 0.7663], ["Si", 0.8291, 0.0969, 0.9291], ["Si", 0.2394, 0.9858, 0.8785], ["O", 0.6364, 0.9394, 0.7675], ["N", 0.0839, 0.652, 0.7505], ["Si", 0.8881, 0.013, 0.5668], ["O", 0.8197, 0.0575, 0.8843], ["Si", 0.8744, 0.4788, 0.7001], ["N", 0.8364, 0.1502, 0.6741], ["O", 0.0317, 0.7233, 0.9331], ["Si", 0.7947, 0.0243, 0.6484], ["N", 0.2832, 0.7051, 0.7975], ["N", 0.2513, 0.332, 0.6193], ["N", 0.7743, 0.7734, 0.7768], ["Si", 0.4591, 0.2798, 0.7749], ["Si", 0.853, 0.3278, 0.8419], ["Si", 0.1102, 0.459, 0.9483], ["Si", 0.9275, 0.674, 0.5544], ["Si", 0.2095, 0.6284, 0.7656], ["N", 0.0055, 0.7064, 0.5987], ["O", 0.1238, 0.9454, 0.958], ["O", 0.6236, 0.6334, 0.8866], ["Si", 0.6727, 0.7179, 0.8075], ["Si", 0.0184, 0.2566, 0.5507], ["O", 0.8643, 0.4254, 0.8086], ["Si", 0.0258, 0.6675, 0.7077], ["O", 0.9775, 0.5527, 0.5399], ["O", 0.638, 0.621, 0.963], ["O", 0.0759, 0.5219, 0.4698], ["N", 0.5343, 0.7406, 0.7879], ["N", 0.7262, 0.0279, 0.9529], ["Si", 0.5969, 0.2981, 0.6046], ["Si", 0.5306, 0.5408, 0.6114], ["Si", 0.9279, 0.3253, 0.9196], ["Si", 0.3283, 0.1969, 0.8389], ["Si", 0.35, 0.2376, 0.5053], ["O", 0.9997, 0.9426, 0.582], ["O", 0.4866, 0.2167, 0.5024], ["Si", 0.7385, 0.2612, 0.6711], ["Si", 0.2321, 0.7685, 0.8395], ["Si", 0.0825, 0.502, 0.5159], ["O", 0.8839, 0.9268, 0.6616], ["N", 0.1227, 0.0683, 0.8917], ["Si", 0.424, 0.6958, 0.8179], ["O", 0.8016, 0.0176, 0.812], ["O", 0.3522, 0.2138, 0.7933], ["Si", 0.4155, 0.9184, 0.6878], ["Si", 0.126, 0.6621, 0.9061], ["N", 0.115, 0.713, 0.672], ["Si", 0.6424, 0.9062, 0.5979], ["Si", 0.7774, 0.7108, 0.7327], ["N", 0.9855, 0.3874, 0.9592], ["O", 0.6871, 0.2857, 0.5706], ["Si", 0.2431, 0.7096, 0.5285], ["O", 0.894, 0.9973, 0.7325], ["O", 0.3744, 0.7212, 0.5433], ["O", 0.5663, 0.8436, 0.5651], ["O", 0.6971, 0.1396, 0.517], ["N", 0.461, 0.2368, 0.8636], ["O", 0.0628, 0.3119, 0.6651], ["Si", 0.8162, 0.1217, 0.843], ["O", 0.554, 0.6207, 0.6499], ["Si", 0.601, 0.7, 0.9267], ["Si", 0.0813, 0.8315, 0.589], ["O", 0.075, 0.9127, 0.7], ["O", 0.192, 0.8984, 0.8452], ["O", 0.6014, 0.0945, 0.4494], ["Si", 0.5663, 0.8311, 0.7489], ["O", 0.195, 0.5779, 0.53], ["O", 0.2848, 0.5209, 0.7551], ["Si", 0.0903, 0.068, 0.9409], ["N", 0.8981, 0.1614, 0.5605], ["O", 0.4945, 0.8486, 0.4549], ["Si", 0.7659, 0.3975, 0.4871], ["Si", 0.5813, 0.302, 0.8456], ["O", 0.0657, 0.3643, 0.5237], ["O", 0.2818, 0.8977, 0.6853], ["O", 0.9542, 0.0734, 0.9466], ["N", 0.373, 0.1377, 0.9364], ["O", 0.9067, 0.7688, 0.7145], ["Si", 0.0573, 0.3101, 0.7113], ["O", 0.0445, 0.2698, 0.9018], ["N", 0.8067, 0.5644, 0.738], ["O", 0.6125, 0.4188, 0.8689], ["O", 0.8336, 0.3227, 0.5187], ["O", 0.0124, 0.1874, 0.7261], ["N", 0.1369, 0.5079, 0.6289], ["O", 0.4529, 0.8867, 0.7316], ["O", 0.0999, 0.9604, 0.5089], ["Si", 0.5912, 0.7476, 0.6633], ["Si", 0.6823, 0.2575, 0.7511], ["O", 0.4085, 0.347, 0.7379], ["Si", 0.2791, 0.4696, 0.637], ["Si", 0.076, 0.1893, 0.8657], ["O", 0.6992, 0.4983, 0.5079], ["O", 0.1823, 0.3393, 0.7281], ["Si", 0.5982, 0.5442, 0.852], ["O", 0.6733, 0.0058, 0.6708], ["Si", 0.5103, 0.7246, 0.548], ["Si", 0.9407, 0.9047, 0.7026], ["O", 0.7211, 0.8272, 0.46], ["O", 0.2348, 0.754, 0.4839], ["O", 0.9814, 0.7698, 0.5234], ["Si", 0.7692, 0.4917, 0.7821], ["O", 0.1322, 0.695, 0.8601], ["O", 0.0255, 0.3134, 0.5932], ["Si", 0.4502, 0.1136, 0.89], ["O", 0.6885, 0.8301, 0.8359], ["N", 0.694, 0.5772, 0.8151], ["Si", 0.5999, 0.7644, 0.4663], ["O", 0.1258, 0.5583, 0.9821], ["N", 0.5582, 0.0295, 0.8948], ["O", 0.5101, 0.9419, 0.9617], ["N", 0.3402, 0.0687, 0.8594], ["O", 0.8737, 0.394, 0.8829], ["Si", 0.154, 0.086, 0.5022], ["N", 0.1563, 0.17, 0.9706], ["O", 0.6527, 0.2714, 0.7067], ["N", 0.7905, 0.6717, 0.5556], ["N", 0.3924, 0.4867, 0.6069], ["O", 0.4652, 0.7274, 0.9315], ["Si", 0.6208, 0.9573, 0.9288], ["N", 0.6354, 0.2067, 0.6398], ["N", 0.1179, 0.1208, 0.4556], ["O", 0.3012, 0.3008, 0.4676], ["O", 0.9612, 0.4001, 0.7255], ["O", 0.6207, 0.6619, 0.4312], ["O", 0.6972, 0.3855, 0.7663], ["Si", 0.6807, 0.6124, 0.5361], ["Si", 0.1624, 0.85, 0.6699], ["Si", 0.282, 0.2434, 0.959], ["O", 0.2909, 0.1111, 0.5077], ["O", 0.8732, 0.9625, 0.5234], ["N", 0.2332, 0.3824, 0.9521], ["O", 0.326, 0.3217, 0.5422], ["Si", 0.3815, 0.999, 0.9517], ["O", 0.1042, 0.5262, 0.9073], ["Si", 0.977, 0.8932, 0.5028], ["O", 0.2519, 0.6957, 0.9224], ["Si", 0.111, 0.3608, 0.6247], ["N", 0.3673, 0.7608, 0.8586], ["N", 0.3432, 0.9706, 0.0014], ["Si", 0.7768, 0.2202, 0.5439], ["O", 0.1543, 0.8809, 0.6253], ["N", 0.8425, 0.4115, 0.4464], ["O", 0.1927, 0.2365, 0.8442], ["O", 0.4747, 0.8207, 0.6624], ["N", 0.5669, 0.6064, 0.5702], ["O", 0.1784, 0.7951, 0.558], ["O", 0.473, 0.576, 0.8349], ["Si", 0.6072, 0.1814, 0.4845], ["O", 0.379, 0.2955, 0.9911], ["N", 0.6495, 0.7569, 0.7113], ["O", 0.4573, 0.0467, 0.6758], ["N", 0.7251, 0.2431, 0.8399], ["O", 0.8031, 0.3877, 0.6727], ["O", 0.6694, 0.8086, 0.6309], ["Si", 0.5705, 0.0757, 0.6497], ["O", 0.4685, 0.2683, 0.5932], ["O", 0.6694, 0.3015, 0.4677], ["O", 0.9612, 0.8944, 0.4565], ["O", 0.8006, 0.1876, 0.7528], ["Si", 0.3585, 0.3486, 0.5867], ["Si", 0.7347, 0.9062, 0.7986], ["Si", 0.296, 0.4154, 0.7247], ["N", 0.5863, 0.6963, 0.5076], ["N", 0.7733, 0.9911, 0.5987], ["Si", 0.357, 0.7742, 0.9075], ["O", 0.827, 0.2362, 0.9316], ["O", 0.3116, 0.4731, 0.6828], ["N", 0.9539, 0.5781, 0.676], ["N", 0.319, 0.9151, 0.9165], ["O", 0.6604, 0.8235, 0.9253], ["Si", 0.0496, 0.6234, 0.6375], ["O", 0.1068, 0.1606, 0.5383], ["O", 0.5181, 0.3595, 0.8073], ["O", 0.6075, 0.4279, 0.6189]]}, "definitions": "The barrier for holes is the channel's valence edge less the insulator's, and that for electrons is the insulator's conduction edge less the channel's. By our own rule, the glass's valence edge passes over one filled level for every 20 anions, which in oxides usually puts it 0.2 to 0.7 eV under the highest, and with nitrogen can put it further. Its conduction edge passes over up to as many empty levels that are spread over fewer than ten atoms.", "run_times": ["r²SCAN and HSE06 on the channel's crystal in our DFT code (8 atoms): 91 s on 16 vCPUs (AMD EPYC).", "melt, quench and vibrations of the glass with PET-MAD, 6 runs (118 atoms): 2,823 to 2,901 s each on 4 vCPUs (AMD EPYC).", "r²SCAN relaxation of the glass in our DFT code, 6 runs (118 atoms): 81 to 374 s each on 16 vCPUs (AMD EPYC, Intel Xeon).", "levels of the glass in our DFT code, once with HSE06 and twice with dielectric-dependent PBE0, 6 runs (118 atoms): 159 to 203 s each on 16 vCPUs (AMD EPYC).", "melt and quench of the insulator on the channel with PET-MAD, 10 runs (268 atoms): 738 to 1,572 s each on 16 vCPUs (AMD EPYC, Intel Xeon).", "r²SCAN relaxation of the stack in our DFT code, 10 runs (268 atoms): 300 to 610 s each on 16 vCPUs (AMD EPYC, Intel Xeon)."]}